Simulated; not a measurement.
{"formula": "Ca3Al8", "space_group": "Immm", "property": "orbital make-up of the electronic states", "method": {"name": "r²SCAN, with Löwdin's projections of the states", "program": "our DFT code", "known_error": "In our tests on 61 crystals, our DFT code and VASP agreed within 0.05 eV on a centre and 1 point on a share nine times in ten, but another choice of orbitals often changes a share by 10 to 60% of itself, and typically moves a centre by 0.1 eV, or by 0.3 for an early metal's d and 0.7 for a metal's p."}, "notes": ["Our DFT code projects the states on free atoms' orbitals, made orthogonal by Löwdin's method, and our own script averages over energy, so counts and shares are approximate.", "A shell's centre is the mean energy of the middle 80% of its filled states, over all its element's atoms, and its marks are the means around their 10% and 90% points. Its count includes its share of the bonds, so a formally empty shell has one too.", "Energies are from the Fermi level, and states are counted down to −17 eV. A shell may have gaps between its marks, so its centre is a mean and needn't be a level. Weight in a distant band can pull a mark far out, and the centre too.", "Densities of states are of both spins, and are converged to about 5%, except beside narrow peaks and in dips. Those at the Fermi level are averaged over about 0.1 eV, so beside a steep edge they take in its tail.", "The rest of the states lies in shells that aren't named, such as most elements' outer s, or in no orbital, as between the atoms. Most metals' empty p shells aren't projected on, so their neighbours' counts and shares take in part of that weight.", "The empty d shell of Ca is projected on for the shares, and not for the counts.", "The d shell of Ca is wide enough to take in part of the neighbours' states, so its weight at the Fermi level can be too high."], "structure": {"cell": {"a": 4.098, "b": 4.482, "c": 26.951}, "sites": [["Ca", "2a", 0, 0, 0], ["Ca", "4j", 0.5, 0, 0.3526], ["Al", "4i", 0, 0, 0.2532], ["Al", "4i", 0, 0, 0.4518], ["Al", "4j", 0.5, 0, 0.0955], ["Al", "4j", 0.5, 0, 0.1914]], "relaxed_in": "r²SCAN", "starting_structure": "a calculated one from the Alexandria database"}, "values": {"filled_shells": {"Al 3p": {"electrons_per_atom": 2.5, "centre_eV": -2.79, "lower_mark_eV": -6.5, "upper_mark_eV": -0.7}}, "states_at_the_fermi_level_per_eV_per_atom": 0.35, "mean_states_per_eV_per_atom_in_ranges_from_the_fermi_level": {"−1.5 to 0 eV": 0.4, "−0.3 to 0 eV": 0.34, "0 to 0.3 eV": 0.37, "0 to 1.5 eV": 0.42}, "shares_at_the_fermi_level_percent": {"Al 3p": 58, "Ca 3d": 31, "the rest": 12}, "states_at_the_fermi_level_per_eV_per_atom_of_its_element": {"Ca 3d": 0.4, "Al 3p": 0.28}}, "ground_state": {"method": "r²SCAN", "program": "our DFT code", "energy_above_hull_meV_per_atom": 45, "magnetic_order": "none"}, "notes_on_the_results": {"notes": ["Within 1.5 eV of the Fermi level the density of states, per eV and atom and averaged over about 0.1 eV, is highest (0.66) at the upper end of that range. Within 1.5 eV of the Fermi level it is lowest (0.29) at −0.50 eV."]}, "run_times": {"this_property": ["Our DFT code, r²SCAN single point with density of states, 2 runs (11 atoms, 9×9×9 k-mesh, 16×16×16 k-mesh for the density of states): 38 s each on 16 vCPUs (AMD EPYC).", "Of these, the runs added for the analysis of the shells (methods run: r²SCAN) used 10 vCPU-minutes.", "Of these, the runs added for the analysis of the Fermi level (methods run: r²SCAN) used 10 vCPU-minutes.", "A calculation may also rest on runs that weren't added for it."]}}